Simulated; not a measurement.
{"formula": "HfZrO4", "space_group": "P-4m2", "property": "relaxed structure and formation energy", "method": {"name": "r²SCAN", "program": "dft", "known_error": "On oxides and halides in our tests, it missed measured formation enthalpies by 0.07 eV per atom and volumes by 1% on average. Its competing phases and elements may have used one too. Put on one zero, their energies agreed within 0.13 meV per atom in nine of ten, but about one magnetic run in fifty ended in another state."}, "notes": ["A learned potential took the relaxation's first steps, and DFT finished it. No distortion of lower symmetry was looked for, except any that an order of spins or orbitals brings, so the crystal may be unstable against one.", "The values with spin–orbit coupling rest on a further run, with no atom moved. All the others leave it out.", "The hull is built from a list of measured and predicted phases of these elements, in the same method. Most of those were relaxed by a learned potential and then loosely by DFT, which in a few left the potential's cell as it was.", "In our tests the cohesive energies of 22 transition metals missed by 0.4 eV per atom on average, and a compound carries its elements' errors in proportion.", "A label such as O1 counts that element's sites, in the structure's order.", "The formation energy is relative to hcp Hf, ω-Zr (lower in r²SCAN than its usual form) and O₂ molecules.", "The gap in r²SCAN is typically 20 to 30% too narrow, by our tests."], "structure": {"cell": {"a": 3.589, "c": 5.215}, "sites": [["Hf", "1a", 0, 0, 0], ["Zr", "1c", 0.5, 0.5, 0.5], ["O", "2g", 0, 0.5, 0.1951], ["O", "2g", 0, 0.5, 0.6979]], "relaxed_in": "r²SCAN", "before_relaxation": {"source": "an ordered model of a disordered alloy, made by putting other elements into a structure from the Materials Project or the Crystallography Open Database and relaxing it with the learned potential PET-OMat", "space_group": "P-4m2", "cell": {"a": 3.605, "c": 5.263}, "sites": [["Hf", "1a", 0, 0, 0], ["Zr", "1c", 0.5, 0.5, 0.5], ["O", "2g", 0, 0.5, 0.1912], ["O", "2g", 0, 0.5, 0.6952]]}}, "values": {"formation_energy_eV_per_atom": -3.734, "energy_above_hull_meV_per_atom": 38, "cohesive_energy_eV_per_atom": 7.64, "band_gap_eV": 4.85, "gap_is_direct": false, "least_direct_gap_eV": 4.93, "density_g_per_cm3": 8.25, "volume_Å3_per_atom": 11.2, "magnetic_order": "none", "formation_energy_with_spin_orbit_eV_per_atom": -3.731, "band_gap_with_spin_orbit_eV": 4.84, "least_direct_gap_with_spin_orbit_eV": 4.93, "dimensions_of_bonding": 3, "is_polar": false, "nearest_neighbours_Å": {"Hf–O": 2.06, "Zr–O": 2.07}, "neighbours": {"Hf": "8 O (4 at 2.06 and 4 at 2.39 Å) [distorted HfO₈ cube]", "Zr": "8 O (4 at 2.07 and 4 at 2.40 Å) [distorted ZrO₈ cube]", "O1": "2 Hf at 2.06 Å (121° apart) and 2 Zr at 2.40 Å", "O2": "2 Zr at 2.07 Å (120° apart) and 2 Hf at 2.39 Å"}, "shortest_distances_of_other_pairs_Å": {"Hf–Hf": 3.59, "Zr–Zr": 3.59, "Hf–Zr": 3.64}, "lowest_mixture_of_other_formulas": [{"formula": "HfO2", "space_group": "P2_1/c", "share_of_atoms": 0.5, "formation_energy_eV_per_atom": -3.802, "structure_is_from": "the Materials Project"}, {"formula": "ZrO2", "space_group": "P2_1/c", "share_of_atoms": 0.5, "formation_energy_eV_per_atom": -3.742, "structure_is_from": "the Materials Project"}], "energy_above_that_mixture_meV_per_atom": 38}, "notes_on_the_results": {"notes": ["Through its 8 O, Hf shares edges with 4 Hf and 8 Zr. Through its 8 O, Zr shares edges with 8 Hf and 4 Zr.", "Another structure of this formula, one from the Materials Project in space group I4_1md, is level with the crystal, and has nearly the same volume.", "No moments survive from a start with parallel spins.", "The band gap is indirect, from Z to Γ. The least direct gap lies at Γ."]}, "run_times": {"relaxation_and_ground_state": ["The learned potential PET-MAD, first guess at the structure, which DFT may not use (6 atoms): 10 s on 4 vCPUs (Intel Xeon).", "r²SCAN single point, 3 runs (6 atoms): from 4 s (96 k-points) to 6 s (150 k-points, spin-polarised) on 4 vCPUs (AMD EPYC), summing to 15 s.", "r²SCAN relaxation (6 atoms, 150 k-points, 6 steps): 7 s on 4 vCPUs (AMD EPYC).", "r²SCAN single point with band energies, 2 runs (6 atoms, 150 k-points): 5 s (bands at 19 k-points) and 9 s (bands at 97 k-points) on 4 vCPUs (AMD EPYC).", "r²SCAN+SOC single point with band energies (6 atoms, 96 k-points, bands at 11 k-points): 9 s on 4 vCPUs (AMD EPYC).", "Together these used 3.7 vCPU-minutes."]}}